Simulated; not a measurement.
{"capacitor": "A film of polar (Pca2₁) Hf₀.₅Zr₀.₅O₂ (001), 8 cation planes thick, at the polar bulk's lattice, between Ti-ended TiN(111) electrodes, with Al in place of all the outermost cations and 1/2 O removed for each outermost cation at the top face", "model": "It's a periodic stack at 0 K, which starts as one domain with abrupt, coherent interfaces, though the search may move their outermost anions. One slab of the electrode joins the film's top to the next image's bottom, which shorts the capacitor. The cell's area is 79.2 Å², each plane has 6 of the film's cations, and the electrodes are strained onto it. The alloy is one ordered arrangement, with the same composition in every layer, so its gap can differ from a random alloy's. Unless a change is named, the film starts stoichiometric, with each face ending in half of a plane of O, one for each outermost cation. Polarisation is counted from the cubic fluorite's, with every O kept between its two planes of cations.", "method": "Plane-wave PAW DFT in VASP 6.6.1 at 520 eV, with 2 irreducible k-points, Gaussian smearing of 0.15 eV and no spin. For each face the learned potential PET-MAD proposed structures, from a basin-hopping search of the registry and the outermost atoms' places, at one orientation of the electrode. Where it found several low ones, they were ranked by three DFT steps each, in a film of 6 cation planes whose middle was held as in the bulk. The whole stack's atoms and its third cell vector were then relaxed in r²SCAN+rVV10, with PET-MAD proposing the steps. Every other method is a single point on that structure. A barrier is the distance from the Fermi level to the film's band edge, extrapolated to its outermost cations along the straight line of the electrostatic potential at its middle's atoms, whose slope is the field. In a polar (001) fluorite that line is fitted with a tail from each face, which falls to 31% a plane, so its field is the one that the middle would have without the faces' distortions. r²SCAN+rVV10's edges are those of a crystal that repeats the film's middle, on a Γ-centred mesh and without spin–orbit coupling. Each other method's edges are those, moved by its difference from r²SCAN+rVV10 in the bulk. r²SCAN+rVV10, PBEsol, LDA and RPBE, whose gaps are too small, are each self-consistent in the whole stack, as is TASK, whose gap is wider. The values with HSE06's edges keep r²SCAN+rVV10's potential and Fermi level in the stack. The polarisation is the Berry phase of the crystal that repeats the middle, and the displacement field adds the electrons' response to the film's field, by PBEsol's optical permittivity. A layer's offset is null where it lacks a fifth or more of the bulk's anions. A contact is a pair within 1.2 times the sum of its covalent radii, and isn't a bond where anions lie between two metals.", "known_errors": "These ideal interfaces miss our marks against measured ones, which are rough, oxidised and full of defects. Our 52 barriers with HSE06's edges are a mean of 0.6 eV (28%) off, counting three that we couldn't calculate as wholly wrong, and their changes between electrodes 0.47 eV (94%), with 71% of signs right. In GaN the Fermi level always came out too near the valence band, by up to 1.2 eV. In our own tests, HSE06 in the whole stack differed from its edges alone by a mean of 0.15 eV, and by up to 0.7 (25%). An electrode twice as thick moved two stacks' barriers by up to 0.07 eV (3%), and Quantum ESPRESSO matched VASP's PBEsol barriers to a mean of 0.01 eV (under 1%). The barriers' changes on switching also miss our mark. Eight are a mean of 0.7 eV (130%) from measured ones, which is worse than guessing no change. SrRuO₃'s screening length on BaTiO₃ is 2.1 and 3.4 times two measured ones. An electrode twice as thick moved two stacks' changes by 0.05 eV (14 and 10%). The four built-in voltages that we checked against measurements were a mean of 1.3 V (about 190%) off, and two had the wrong sign. These energies have no measured values to be checked against. Faces of nearly the same energy can have very different barriers, and the search can miss a lower one. Between HfO₂, Hf₀.₅Zr₀.₅O₂ and ZrO₂ on one electrode, beyond the usual shift between those films, 30% of the barriers differed by over 0.25 eV (14% of their mean), and the worst by 2.5 eV, which can reverse the change on switching. So such a difference may come from the face that was found, and not from the film or electrode.", "numerical_checks": {"polarised_upwards": "The relaxation took 7 DFT points, and left a largest force of 0.015 eV/Å. With the faces' tails fitted, r²SCAN+rVV10's voltage across the film, as the top's barrier less the bottom's, is -0.33 V, where a plain line gives -0.37. A single point with spin ended with moments of up to 0.26 µB, on Ti, and an energy 0.056 eV a cell lower. A finer k-mesh moves PBEsol's barriers by up to 0.011 eV (0.3% of its gap), and the voltage across the film from -0.256 to -0.257 V (by 0%). Spin moves r²SCAN+rVV10's barriers by up to 0.051 eV (1.1% of its gap), and the voltage across the film from -0.333 to -0.271 V (by 19%).", "polarised_downwards": "The relaxation took 14 DFT points, and left a largest force of 0.025 eV/Å. With the faces' tails fitted, r²SCAN+rVV10's voltage across the film, as the top's barrier less the bottom's, is 1.15 V, where a plain line gives 0.86. A single point with spin ended with moments of up to 0.28 µB, on Ti, and an energy 0.059 eV a cell lower. A finer k-mesh moves PBEsol's barriers by up to 0.016 eV (0.4% of its gap), and the voltage across the film from 1.073 to 1.088 V (by 1%). Spin moves r²SCAN+rVV10's barriers by up to 0.005 eV (0.1% of its gap), and the voltage across the film from 1.147 to 1.153 V (by 1%)."}, "the_film's_bulk": {"lattice": "stress-free", "atoms_in_its_cell": 12, "that_cell's_r²SCAN+rVV10_edges_A": [5.245, 5.035, 5.057], "angles_deg": [90.0, 90.0, 90.0], "gaps_eV": {"r²SCAN+rVV10": 4.59, "PBEsol": 4.03, "LDA": 3.97, "RPBE": 4.14, "TASK": 5.33, "HSE06": 5.75}, "the_polar_phase's_r²SCAN+rVV10_polarisation_across_the_film_uC_per_cm2": 54.7, "its_PBEsol_optical_permittivity": 5.22}, "the_electrodes": {"crystal": "rock-salt TiN", "face": "Ti-ended TiN(111)", "r²SCAN+rVV10_bulk_a_b_c_A": [4.222, 4.222, 4.222], "principal_strains_to_fit_the_film_percent": [1.4, 1.2], "atomic_planes": 7, "atoms_in_its_first_plane": {"Ti": 10}}, "on_switching": {"about": "Each polarity has its own lowest interfaces, so these include any change in their bonding or registry, which a real electrode may not follow. The effective screening length is ε₀ times the barrier's change over the displacement field's, and is negative where that bonding outweighs the imperfect screening.", "the_bottom_electrode": {"electron_barrier_with_the_polarisation_pointing_away_less_towards_it_eV": {"r²SCAN+rVV10": 0.51, "PBEsol": 0.45, "LDA": 0.44, "RPBE": 0.47, "TASK": 0.59, "the_methods_agree_in_sign": "yes", "PBEsol_on_a_finer_k-mesh": 0.44, "r²SCAN+rVV10_with_spin": 0.47}, "r²SCAN+rVV10_effective_screening_length_A": 0.051}, "the_top_electrode": {"electron_barrier_with_the_polarisation_pointing_away_less_towards_it_eV": {"r²SCAN+rVV10": 0.96, "PBEsol": 0.88, "LDA": 0.88, "RPBE": 0.89, "TASK": 1.07, "the_methods_agree_in_sign": "yes", "PBEsol_on_a_finer_k-mesh": 0.9, "r²SCAN+rVV10_with_spin": 0.95}, "r²SCAN+rVV10_effective_screening_length_A": 0.095}, "built-in_voltage_as_the_top's_electron_barrier_less_the_bottom's_interpolated_to_no_displacement_field_V": {"r²SCAN+rVV10": 0.49, "PBEsol": 0.49, "LDA": 0.46, "RPBE": 0.5, "TASK": 0.47, "the_methods_agree_in_sign": "yes"}, "mean_of_the_two_electron_barriers_upwards_less_downwards_eV": {"r²SCAN+rVV10": -0.23, "PBEsol": -0.21, "LDA": -0.22, "RPBE": -0.21, "TASK": -0.24, "the_methods_agree_in_sign": "yes"}, "energy_polarised_upwards_less_downwards_J_per_m2": {"r²SCAN+rVV10": -0.5, "PBEsol": -0.47, "LDA": -0.43, "RPBE": -0.48, "the_methods_agree_in_sign": "yes", "PBEsol_on_a_finer_k-mesh": -0.47, "r²SCAN+rVV10_with_spin": -0.5}, "r²SCAN+rVV10_voltage_on_the_top_electrode_that_would_make_both_equally_stable_to_first_order_V": 0.56}, "what_the_change_does": {"about": "These are against the same capacitor with no change. The changed face was searched afresh, so they include any change in its reconstruction or registry, which can outweigh a small change's own effect.", "without_the_change": "It stays polar, with 90% of the bulk's polarisation across its middle, though at a face it became distorted.", "polarised_upwards": {"outcome": "It stays polar, with 93% of the bulk's polarisation across its middle.", "shift_of_the_top's_electron_barrier_eV": {"r²SCAN+rVV10": 0.17, "PBEsol": 0.16, "LDA": 0.13, "RPBE": 0.19, "TASK": 0.15, "the_methods_agree_in_sign": "yes"}}, "polarised_downwards": {"outcome": "It stays polar, with 78% of the bulk's polarisation across its middle, though at a face it became distorted.", "shift_of_the_top's_electron_barrier_eV": {"r²SCAN+rVV10": 0.59, "PBEsol": 0.57, "LDA": 0.54, "RPBE": 0.58, "TASK": 0.58, "the_methods_agree_in_sign": "yes"}}}, "polarised_upwards": {"outcome": "It stays polar, with 93% of the bulk's polarisation across its middle.", "between_the_outermost_cation_planes_A": 17.27, "barriers_at_the_bottom_and_top_eV": {"HSE06's edges on r²SCAN+rVV10's line-up": {"for_electrons": [1.31, 0.98], "for_holes": [4.44, 4.77]}, "r²SCAN+rVV10": {"for_electrons": [0.89, 0.56], "for_holes": [3.7, 4.04]}, "PBEsol": {"for_electrons": [0.73, 0.48], "for_holes": [3.29, 3.55]}, "LDA": {"for_electrons": [0.7, 0.43], "for_holes": [3.27, 3.55]}, "RPBE": {"for_electrons": [0.77, 0.51], "for_holes": [3.37, 3.63]}, "TASK": {"for_electrons": [1.11, 0.66], "for_holes": [4.21, 4.67]}, "PBEsol_on_a_finer_k-mesh": {"for_electrons": [0.72, 0.47], "for_holes": [3.3, 3.56]}, "r²SCAN+rVV10_with_spin": {"for_electrons": [0.84, 0.57], "for_holes": [3.75, 4.02]}}, "upward_field_in_the_film_MV_per_cm": {"r²SCAN+rVV10": -1.9, "PBEsol": -1.5, "LDA": -1.6, "RPBE": -1.5, "TASK": -2.6}, "r²SCAN+rVV10_in_the_middle": {"upward_polarisation_of_its_structure_at_no_field_uC_per_cm2": 51.2, "upward_displacement_field_uC_per_cm2": 50.3, "strain_across_the_film_percent": 0.1}, "r²SCAN+rVV10_cation_planes_from_the_bottom": {"height_A": [0.0, 2.49, 5.03, 7.56, 10.09, 12.62, 15.14, 17.27], "cations'_offset_above_their_layer's_anions_A": [null, 0.26, 0.27, 0.27, 0.27, 0.28, 0.27, null], "that_offset_in_the_bulk_A": [0.29, 0.29, 0.29, 0.29, 0.29, 0.29, 0.29, 0.29], "states_at_the_Fermi_level_per_eV_and_cation": [0.23, 0.013, 0.0018, 0.0002, 0.00034, 0.003, 0.023, 0.034], "nearest_phase_of_each_pair_of_neighbouring_layers": ["polar upwards", "polar upwards", "polar upwards", "polar upwards", "polar upwards", "polar upwards", "polar upwards, but distorted"], "cations'_mean_Bader_charge_e": [2.19, 2.67, 2.67, 2.67, 2.67, 2.67, 2.66, 1.39]}, "r²SCAN+rVV10_interfaces": {"bottom": {"outermost_cations_to_the_electrode's_first_plane_A": 2.77, "that_plane's_buckling_A": 0.17, "outermost_non-metals'_heights_beyond_those_cations_A": {"O": [1.39, 1.44, 1.49, 1.5, 1.66, 1.67]}, "contacts_from_the_film_to_the_electrode": [{"pair": "O–Ti", "per_nm2": 22.7, "shortest_and_mean_A": [2.08, 2.16]}, {"pair": "Zr–Ti", "per_nm2": 13.9, "shortest_and_mean_A": [2.9, 3.47]}, {"pair": "Hf–Ti", "per_nm2": 12.6, "shortest_and_mean_A": [2.93, 3.4]}], "Bader_charge_of_the_electrode's_nearer_half_e_per_nm2": 6.15, "outermost_non-metals'_mean_Bader_charges_e": {"O": -1.4}, "search": "PET-MAD relaxed 192 structures, and DFT tried 4. In J/m² over the chosen one they had 0.05, 0.00, 0.08, 0.08 in r²SCAN+rVV10, roughly, and -0.01, 0.00, 0.02, 0.09 on PET-MAD."}, "top": {"outermost_cations_to_the_electrode's_first_plane_A": 2.43, "that_plane's_buckling_A": 0.18, "outermost_non-metals'_heights_beyond_those_cations_A": {"O": [1.19, 1.29, 1.31]}, "contacts_from_the_film_to_the_electrode": [{"pair": "O–Ti", "per_nm2": 11.4, "shortest_and_mean_A": [2.05, 2.1]}, {"pair": "Al–Ti", "per_nm2": 18.9, "shortest_and_mean_A": [2.68, 2.98]}], "this_face_has_reacted": "The electrode took 1 of the film's O in each cell, against 6 of its cations in a plane.", "Bader_charge_of_the_electrode's_nearer_half_e_per_nm2": 5.64, "outermost_non-metals'_mean_Bader_charges_e": {"O": -1.45}, "search": "PET-MAD relaxed 192 structures, and DFT tried 4. In J/m² over the chosen one they had 0.02, 0.00, 0.10, 0.08 in r²SCAN+rVV10, roughly, and 0.00, 0.00, 0.10, 0.11 on PET-MAD."}}, "r²SCAN+rVV10_structure": {"formula": "O93Hf21Zr21Al6Ti40N30", "cell_A": [[5.245, 0.0, 0.0], [0.005, 15.105, 0.0], [0.447, 1.659, 29.564]], "only_these_atoms_are_printed": "those from 0.7 Å inside the outermost cations' planes to 3.7 Å outside", "atoms_x_y_z_A": "Ti 3.39 11.99 -2.87; Ti 0.79 10.47 -2.85; Ti 0.72 13.52 -2.83; Ti 3.26 15.00 -2.77; Ti 0.75 4.47 -2.77; Ti 3.40 2.88 -2.76; Ti 0.66 1.43 -2.74; Ti 3.31 8.99 -2.73; Ti 3.36 5.95 -2.72; Ti 0.76 7.47 -2.70; O 1.68 12.02 -1.67; O 4.31 10.57 -1.66; O 4.21 1.28 -1.50; O 1.43 14.94 -1.49; O 4.10 13.53 -1.44; O 1.44 9.06 -1.39; Hf 5.08 14.99 -0.06; Zr 2.54 2.43 -0.03; Zr 2.52 7.50 -0.03; Hf 5.16 4.92 0.00; Hf 5.20 9.87 0.04; Zr 2.58 12.53 0.07; Al 2.90 4.60 17.21; Al 0.27 2.61 17.22; Al 2.82 14.81 17.29; Al 0.23 7.72 17.30; Al 0.20 12.70 17.30; Al 2.84 9.77 17.31; O 2.92 5.91 18.46; O 2.91 3.28 18.56; O 0.26 4.57 18.58; Ti 3.74 1.62 19.62; Ti 1.16 0.04 19.65; Ti 3.76 7.56 19.67; Ti 3.83 13.65 19.69; Ti 1.19 6.02 19.69; Ti 1.18 9.11 19.71; Ti 3.81 10.61 19.72; Ti 1.20 12.11 19.72; Ti 1.20 3.15 19.75; Ti 3.86 4.59 19.80; N 4.66 0.07 20.75; N 2.03 1.55 20.77; N 2.06 13.65 20.77; N 4.67 9.09 20.79; N 4.70 12.13 20.80; N 2.08 10.60 20.81; N 2.04 7.61 20.81; N 4.66 3.06 20.85; N 4.67 6.13 20.85; N 2.05 4.61 20.89"}}, "polarised_downwards": {"outcome": "It stays polar, with 78% of the bulk's polarisation across its middle, though at a face it became distorted.", "between_the_outermost_cation_planes_A": 17.21, "barriers_at_the_bottom_and_top_eV": {"HSE06's edges on r²SCAN+rVV10's line-up": {"for_electrons": [0.8, 1.94], "for_holes": [4.95, 3.8]}, "r²SCAN+rVV10": {"for_electrons": [0.37, 1.52], "for_holes": [4.21, 3.07]}, "PBEsol": {"for_electrons": [0.28, 1.35], "for_holes": [3.74, 2.67]}, "LDA": {"for_electrons": [0.26, 1.3], "for_holes": [3.71, 2.66]}, "RPBE": {"for_electrons": [0.3, 1.41], "for_holes": [3.83, 2.73]}, "TASK": {"for_electrons": [0.53, 1.72], "for_holes": [4.79, 3.59]}, "PBEsol_on_a_finer_k-mesh": {"for_electrons": [0.28, 1.37], "for_holes": [3.74, 2.65]}, "r²SCAN+rVV10_with_spin": {"for_electrons": [0.37, 1.52], "for_holes": [4.22, 3.06]}}, "upward_field_in_the_film_MV_per_cm": {"r²SCAN+rVV10": 6.7, "PBEsol": 6.2, "LDA": 6.1, "RPBE": 6.4, "TASK": 7.0}, "r²SCAN+rVV10_in_the_middle": {"upward_polarisation_of_its_structure_at_no_field_uC_per_cm2": -42.9, "upward_displacement_field_uC_per_cm2": -39.9, "strain_across_the_film_percent": 0.4}, "r²SCAN+rVV10_cation_planes_from_the_bottom": {"height_A": [0.0, 2.31, 4.82, 7.37, 9.9, 12.44, 14.99, 17.21], "cations'_offset_above_their_layer's_anions_A": [null, -0.16, -0.23, -0.23, -0.24, -0.22, -0.26, null], "that_offset_in_the_bulk_A": [-0.29, -0.29, -0.29, -0.29, -0.29, -0.29, -0.29, -0.29], "states_at_the_Fermi_level_per_eV_and_cation": [0.3, 0.044, 0.0087, 0.00055, 0.0001, 0.00075, 0.006, 0.014], "nearest_phase_of_each_pair_of_neighbouring_layers": ["distorted", "polar downwards", "polar downwards", "polar downwards", "polar downwards", "polar downwards", "polar downwards, but distorted"], "cations'_mean_Bader_charge_e": [1.98, 2.54, 2.64, 2.67, 2.67, 2.67, 2.66, 1.97]}, "r²SCAN+rVV10_interfaces": {"bottom": {"outermost_cations_to_the_electrode's_first_plane_A": 2.64, "that_plane's_buckling_A": 0.19, "outermost_non-metals'_heights_beyond_those_cations_A": {"O": [1.27, 1.28, 1.29, 1.3, 1.48, 1.56]}, "contacts_from_the_film_to_the_electrode": [{"pair": "O–Ti", "per_nm2": 22.7, "shortest_and_mean_A": [2.08, 2.18]}, {"pair": "Hf–Ti", "per_nm2": 12.6, "shortest_and_mean_A": [2.88, 3.28]}, {"pair": "Zr–Ti", "per_nm2": 13.9, "shortest_and_mean_A": [2.9, 3.38]}], "the_film_is_reconstructed_here": "Its atoms under the outermost cations lie up to 0.9 Å from the bulk's sites.", "Bader_charge_of_the_electrode's_nearer_half_e_per_nm2": 5.92, "outermost_non-metals'_mean_Bader_charges_e": {"O": -1.41}, "search": "PET-MAD relaxed 192 structures, and DFT tried 4. In J/m² over the chosen one they had 0.00, 0.08, 0.08, 0.11 in r²SCAN+rVV10, roughly, and 0.00, 0.01, 0.04, 0.08 on PET-MAD."}, "top": {"outermost_cations_to_the_electrode's_first_plane_A": 2.7, "that_plane's_buckling_A": 0.21, "outermost_non-metals'_heights_beyond_those_cations_A": {"O": [1.47, 1.51, 1.56]}, "contacts_from_the_film_to_the_electrode": [{"pair": "O–Ti", "per_nm2": 15.1, "shortest_and_mean_A": [2.04, 2.11]}, {"pair": "Al–Ti", "per_nm2": 15.1, "shortest_and_mean_A": [2.77, 3.13]}], "the_film_is_reconstructed_here": "Its atoms under the outermost cations lie up to 2.1 Å from the bulk's sites.", "Bader_charge_of_the_electrode's_nearer_half_e_per_nm2": 5.58, "outermost_non-metals'_mean_Bader_charges_e": {"O": -1.52}, "search": "PET-MAD relaxed 192 structures, and DFT tried 4. In J/m² over the chosen one they had 0.02, 0.01, 0.00, 0.25 in r²SCAN+rVV10, roughly, and -0.01, -0.01, 0.00, 0.33 on PET-MAD."}}, "r²SCAN+rVV10_structure": {"formula": "O93Al6Hf21Zr21Ti40N30", "cell_A": [[5.245, 0.0, 0.0], [0.005, 15.105, 0.0], [0.036, 5.784, 29.644]], "only_these_atoms_are_printed": "those from 0.7 Å inside the outermost cations' planes to 3.7 Å outside", "atoms_x_y_z_A": "N 2.94 7.47 -3.70; N 0.28 9.00 -3.69; Ti 3.81 15.07 -2.74; Ti 1.15 1.47 -2.71; Ti 1.17 13.55 -2.68; Ti 3.71 2.99 -2.67; Ti 1.19 7.49 -2.66; Ti 3.83 5.92 -2.65; Ti 1.11 4.50 -2.62; Ti 3.67 12.03 -2.59; Ti 3.78 8.96 -2.57; Ti 1.14 10.51 -2.55; O 2.04 15.07 -1.56; O 4.63 1.47 -1.48; O 4.52 13.72 -1.30; O 1.94 3.05 -1.29; O 1.94 12.04 -1.28; O 4.59 4.30 -1.27; Zr 2.79 4.93 -0.13; Hf 0.22 12.37 -0.02; Zr 2.78 10.02 -0.02; Hf 0.25 2.69 -0.02; Hf 0.14 7.65 0.02; Zr 3.11 14.95 0.18; O 1.54 13.58 16.51; O 3.46 9.02 16.67; O 1.85 4.20 16.68; Al 0.31 5.23 16.96; Al 2.87 7.39 17.00; Al 0.32 14.76 17.05; Al 3.09 2.98 17.37; Al 2.95 12.87 17.42; Al 4.65 10.28 17.43; O 0.29 8.88 18.58; O 0.30 5.64 18.68; O 2.91 7.19 18.72; O 0.33 14.87 18.77; Ti 1.14 10.25 19.83; Ti 1.14 7.28 19.85; Ti 3.85 8.75 19.87; Ti 1.17 4.19 19.89; Ti 3.83 5.72 19.90; Ti 1.21 13.30 19.90; Ti 1.21 1.21 19.92; Ti 3.88 14.79 19.93; Ti 3.76 11.76 19.94; Ti 3.74 2.70 20.04"}}, "notes_on_the_results": {"doubts": ["With the film polarised upwards, the top face reacted in the search and isn't abrupt, as the electrode took 1 of the film's O in each cell, against 6 of its cations in a plane."]}, "run_times": ["r²SCAN+rVV10 relaxation of the film's bulk crystal in VASP (12 atoms): 974 s on 32 vCPUs (AMD EPYC).", "r²SCAN+rVV10, PBEsol, LDA, RPBE, TASK band edges of the film's bulk crystal in VASP (12 atoms): 110 s on 32 vCPUs (AMD EPYC).", "HSE06 band edges of the film's bulk crystal in VASP (12 atoms): 2,856 s on 32 vCPUs (AMD EPYC).", "r²SCAN+rVV10 Berry phases and PBEsol optical permittivity of the film's bulk crystal in VASP (12 atoms): 1,084 s on 32 vCPUs (AMD EPYC).", "r²SCAN+rVV10 relaxation of an electrode's bulk crystal in VASP (8 atoms): 752 s on 16 vCPUs (AMD EPYC).", "search for an interface's structure with the learned potential PET-MAD, 4 runs (139 to 142 atoms): 638 to 836 s each on 32 vCPUs (AMD EPYC).", "first relaxation of a capacitor with the learned potential PET-MAD, 18 runs (175 to 214 atoms): 15 to 53 s each on 8 vCPUs (AMD EPYC, Intel Xeon).", "r²SCAN+rVV10 relaxation of a capacitor in VASP, with steps from PET-MAD, 21 runs (175 to 214 atoms): 2,271 to 9,263 s each on 32 vCPUs (AMD EPYC, Intel Xeon).", "r²SCAN+rVV10 single point of a capacitor in VASP, with Bader charges by critic2, 3 runs (211 to 214 atoms): 1,476 to 2,879 s each on 32 vCPUs (AMD EPYC).", "PBEsol, LDA, RPBE single points of a capacitor in VASP, 3 runs (211 to 214 atoms): 2,857 to 3,731 s each on 32 vCPUs (Intel Xeon).", "PBEsol single point of a capacitor in VASP, 3 runs (211 to 214 atoms): 2,402 to 3,636 s each on 32 vCPUs (AMD EPYC).", "r²SCAN+rVV10 single point of a capacitor with spin in VASP, 3 runs (211 to 214 atoms): 3,269 to 14,444 s each on 32 vCPUs (AMD EPYC).", "TASK single point of a capacitor in VASP, 3 runs (211 to 214 atoms): 1,863 to 3,250 s each on 32 vCPUs (AMD EPYC).", "r²SCAN+rVV10 band edges and Berry phase of a crystal that repeats the film's middle in VASP, 3 runs (12 atoms): 64 to 81 s each on 32 vCPUs (AMD EPYC, Intel Xeon)."]}